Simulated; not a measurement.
{"formula": "K2Cd(SeO3)2", "space_group": "R-3m", "property": "point defect", "of": {"defect": "K on Cd's site"}, "method": {"name": "DD-RSH-CAM supercell at one k-point, with the atoms held where r²SCAN left them after a search in PBEsol, and corrected for its size", "program": "VASP 6.6.1, with our DFT code for the band gap and the permittivities, and pydefect 0.10.1 for the correction"}, "notes": ["Charges from +1 to −1 were calculated, in a supercell of 66 atoms whose images lie 10.7 Å apart. There, at one mean-value k-point, away from Γ, VASP relaxed ten defect structures with PBEsol, and then, with r²SCAN, the best at each charge that the defect held. A relaxation stops, often at its first step in the second functional, once it is predicted to gain under 4 meV more in the first or 8 meV in the second, and that gain is counted. One that runs out of steps may have up to 50 meV left. The size correction (after Kumagai and Oba) uses a static permittivity of 5.0 to 10.4 by axis.", "VASP then ran DD-RSH-CAM on four of the defect's structures and on the perfect cell, with the atoms held. Those are the states that were stable in r²SCAN or might become so, and the hybrid hasn't tested any other charge. The valence-band top is the perfect cell's highest level, moved by r²SCAN's step from its k-point to the true top, and the gap of 7.6 eV is DD-RSH-CAM's by our DFT code. DD-RSH-CAM's share of exact exchange falls from 100% at short range to 33% at long range, which is the inverse of the crystal's electronic permittivity, and is half way between at 0.3 Å.", "Only the nearest neighbours are listed, so longer bonds may be left out.", "In our tests on nine oxides of Zn, Cd or main-group metals, DD-RSH-CAM's gap was always wider than the measured one, by 0.7 eV on average. So this gap may be too wide, and levels may lie nearer one edge or both than is given.", "The remaining notes are on the crystal's structure and ground state.", "The gap in r²SCAN is typically 20 to 30% too narrow, by our tests."], "values": {"host_band_gap_eV": 7.55, "stable_charges": [0, -1], "further_charges_may_be_stable": true, "transition_levels": [{"charges": "0/-1", "above_valence_band_eV": 1.73, "below_conduction_band_eV": 5.82}]}, "structure": {"cell": {"a": 5.699, "c": 18.914}, "sites": [["K", "6c", 0, 0, 0.196], ["Cd", "3a", 0, 0, 0], ["Se", "6c", 0, 0, 0.3762], ["O", "18h", 0.1561, 0.8439, 0.5861]], "relaxed_in": "r²SCAN", "starting_structure": "a measured one from the Crystallography Open Database"}, "ground_state": {"method": "r²SCAN", "program": "our DFT code", "energy_above_hull_meV_per_atom": 0, "magnetic_order": "none"}, "notes_on_the_results": {"notes": ["As the Fermi level rises through the gap, the defect's charge goes from 0 to −1. (0/−1) lies 1.73 eV above the valence-band top and 5.82 eV below the conduction-band bottom. No positive state was found to be stable in the gap (but no starting structure put a second hole into the first one's distortion).", "Counting from the valence-band top, the study from r²SCAN's energies, in HSE06's gap of 5.5 eV, has (0/−1) at 1.37 eV. That puts (0/−1) 4.10 eV below HSE06's conduction-band bottom. That study's energy at a charge of 0 isn't plain r²SCAN's, whose self-interaction tends to spread a carrier. The trapped hole's energy is taken from its orbital, as calculated in the same structure without that carrier.", "At a charge of −1, it has 6 O at 2.63 Å, where Cd had 6 O at 2.32 Å. At a charge of 0, with one unpaired electron and 95% of the atoms' spin on three O and one Se, it has 6 O at 2.60 to 2.67 Å, where Cd had 6 O at 2.32 Å.", "With self-interaction taken out, the study in r²SCAN traps a hole 1.37 eV from the valence-band top, at a charge of 0. Methods can differ by half an eV or more on such a carrier, even on one structure."], "on_the_method": {"known_error": "This sort of defect wasn't checked systematically, but donors' levels deeper than 0.1 eV were 0.4 eV from measured ones on average, and anion vacancies' 0.2 eV."}}, "run_times": {"this_property": ["Our DFT code, r²SCAN DFPT permittivity and Born charges with their ground state (11 atoms, 4×4×4 k-mesh, further k-points of its own for the field's response): 10 s on 16 vCPUs (Intel Xeon).", "Our DFT code, RPA@r²SCAN dielectric matrix at one q-point with its ground state (11 atoms, 4 k-points, 740 empty bands, 150 eV screening cutoff): 10 s on 16 vCPUs (Intel Xeon).", "Our DFT code, DD-RSH-CAM single point (11 atoms, 36 k-points): 19 s on 16 vCPUs (Intel Xeon).", "Our DFT code, DD-RSH-CAM's screened stand-in single point with band energies (11 atoms, 36 k-points, bands at 3 k-points): 37 s on 16 vCPUs (Intel Xeon).", "Our DFT code, r²SCAN single point (11 atoms, 4×4×4 k-mesh): 6 s on 4 vCPUs (Intel Xeon).", "Our DFT code, HSE06 single point with band energies (11 atoms, 36 k-points, bands at 3 k-points): 32 s on 16 vCPUs (Intel Xeon).", "Our DFT code, r²SCAN single point with band energies (11 atoms, 100 k-points, bands at 4 k-points): 9 s on 4 vCPUs (Intel Xeon).", "Our DFT code, r²SCAN DFPT Γ-point phonons, permittivity and Born charges with their ground state (11 atoms, 4×4×4 k-mesh, further k-points of its own for the field's response): 27 s on 16 vCPUs (Intel Xeon).", "pydefect, finite-size charge corrections, 14 runs: 2 to 3 s each on 4 vCPUs, summing to 31 s.", "Its runs, timed or not, include those on the perfect crystal, and the semilocal search for the defect's structures."]}}